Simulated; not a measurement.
{"formula": "ErAuSn", "space_group": "F-43m", "property": "quasiparticle band gap", "method": {"name": "G₀W₀ from HSE06 with our DFT code's correction for the incomplete basis, without phonons or spin–orbit coupling", "program": "Our DFT code, with the basis correction from", "known_error": "In our one test on a compound of Au, G₀W₀ from HSE06 with the basis correction and the self-energy's diagonal alone lay 0.25 eV below one measured optical gap (9%), which an exciton can lower. Spin–orbit coupling was left out of that test. So narrow a gap in HSE06 may give a larger error."}, "notes": ["Spin–orbit coupling on Au and Sn can narrow the gap by tenths of an eV or more where their p or d states form a band edge, above all a degenerate one.", "The remaining notes are on the crystal's structure and ground state.", "Er is calculated as trivalent, with its 4f electrons held in the core, so their moment and levels are left out. Its PAW file is pslibrary's, regenerated with an added f projector that was set by agreement with VASP.", "The ground state's values with spin–orbit coupling are our DFT code's without it, plus the changes that VASP finds in r²SCAN, since our DFT code can't add it with our PAW files that hold 4f electrons in the core."], "caution": "Some of these results are doubtful; see the notes after them.", "structure": {"cell": {"a": 6.639}, "sites": [["Er", "4a", 0, 0, 0], ["Au", "4c", 0.25, 0.25, 0.25], ["Sn", "4b", 0.5, 0.5, 0.5]], "relaxed_in": "r²SCAN", "starting_structure": "a measured one from the Crystallography Open Database"}, "values": {"band_gap_eV": 0.16, "gap_type": "indirect", "valence_top_at": "Γ", "conduction_bottom_at": "X", "least_direct_gap_eV": 1.31, "least_direct_gap_at": "Γ", "numerical_error_eV": 0.25, "quasiparticle_weight_at_valence_top": 0.79, "quasiparticle_weight_at_conduction_bottom": 0.79, "gap_between_the_same_states_in_HSE06_eV": 0.18, "gap_between_the_same_states_with_bare_exchange_eV": 3.0, "band_gap_with_spin_orbit_eV": null}, "ground_state": {"method": "r²SCAN", "program": "our DFT code", "energy_above_hull_meV_per_atom": 0, "band_gap_eV": 0.12, "band_gap_with_spin_orbit_eV": 0.0, "magnetic_order_without_4f_moments": "none"}, "notes_on_the_results": {"notes": ["On 216 k-points, with the screening and the empty bands cut off at 100 eV, G₀W₀'s gap is an unconverged 0.23 eV between the final edge states. Extrapolating the mesh, from 64 and 216 points, changes that by +0.01 eV. Our DFT code's own correction for the incomplete basis, taken from two further runs on that finer mesh, one without it and one with it and with the program's own choice of bands and screening cutoff, changes it by −0.08 eV. The numerical error is about ±0.25 eV, mostly from the basis. The basis's share of that error isn't measured for this crystal, but is taken as 40% of the correction, and at least 0.25 eV.", "A gap as narrow as HSE06's screens too strongly, and one step of GW from it is unreliable.", "The compact d levels of Au converge very slowly with the basis in GW, so where they form a band edge, the gap rests on our DFT code's correction for that basis, and may be off by a few tenths of an eV. Its accuracy isn't established for Au, where the error may be larger.", "The 4f electrons of Er are held in the core, so this is the gap between the other bands, and any 4f level inside it is missed.", "The gap with spin–orbit coupling isn't calculated, since our PAW files with 4f electrons in the core are only scalar-relativistic. The change that VASP finds in the ground state's gap can't stand in for it, since that gap is closed or may be inverted.", "The numerical error is as large as the gap or larger, so whether this method leaves a gap is unsure.", "As is usual, this G₀W₀ takes only the self-energy's diagonal, and linearises the quasiparticle equation. The weights Z are from the runs without the basis correction.", "Our DFT code gives the quasiparticle levels and their correction for the basis, and our own scripts extrapolate them in k-points and interpolate them onto a denser mesh of k-points."]}, "run_times": {"this_property": ["Our DFT code, G₀W₀@HSE06 quasiparticle energies with their ground state, 2 runs (3 atoms, 188 bands, 100 eV screening cutoff): 36 s (4×4×4 k-mesh) and 88 s (6×6×6 k-mesh) on 4 vCPUs (AMD EPYC).", "Our DFT code, r²SCAN single point with band energies (3 atoms, 7×7×7 k-mesh, bands at 13 k-points): 7 s on 4 vCPUs (AMD EPYC).", "Our DFT code, G₀W₀@HSE06 quasiparticle energies without the basis correction, with their ground state (3 atoms, 6×6×6 k-mesh, 188 bands, 100 eV screening cutoff): 38 s on 4 vCPUs (Intel Xeon).", "Our DFT code, G₀W₀@HSE06 quasiparticle energies with the basis correction, with their ground state (3 atoms, 6×6×6 k-mesh, 128 bands, 100 eV screening cutoff): 49 s on 4 vCPUs (Intel Xeon).", "Together these used 15 vCPU-minutes."]}}